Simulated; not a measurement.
{"formula": "CaFeSi", "space_group": "Cmme", "property": "plasma frequency and Fermi velocity", "method": {"name": "r²SCAN+rVV10", "program": "The DFT code and BoltzTraP2 26.3.1", "known_error": "In our tests on 28 metals, its plasma frequencies missed the measured ones by 13% in the median and were mostly too high, most of all in the magnets Fe and FeSn, at 1.7 and 2.6 times the measured."}, "notes": ["BoltzTraP2 interpolated the bands from 1963 irreducible k-points. The sums over the Fermi surface are at 300 K, without spin–orbit coupling. The plasma frequency is Drude's, unscreened. All electrons are taken to have one mean free path λ, which isn't calculated. Correlations that make electrons heavier are left out.", "These are the figures of the magnetic order that is given, and can change much with that order.", "The remaining notes are on the crystal's structure and ground state.", "r²SCAN puts the magnetic metals Cr, Fe and Co too low in energy beside many of their compounds, so one that has been made can seem unstable, most of all where that element is among its competing phases.", "r²SCAN+rVV10 can give a metal moments that are too large, or that the real one lacks, and can choose the wrong order."], "caution": "Some of these results are doubtful; see the notes after them.", "structure": {"cell": {"a": 5.748, "b": 5.903, "c": 6.715}, "sites": [["Ca", "4g", 0, 0.25, 0.3283], ["Fe", "4a", 0.25, 0, 0], ["Si", "4g", 0, 0.25, 0.8118]], "relaxed_in": "r²SCAN+rVV10", "starting_structure": "a calculated one from the Alexandria database"}, "values": {"plasma_frequency_eV": 1.32, "rms_fermi_velocity_1e5_m_per_s": 3.65, "resistivity_times_mean_free_path_1e-16_ohm_m2": 106, "lowest_plasma_frequency_eV": 0.38, "highest_plasma_frequency_eV": 2.07, "resistivity_times_mean_free_path_along_best_axis_1e-16_ohm_m2": 44.5, "resistivity_times_mean_free_path_along_worst_axis_1e-16_ohm_m2": 985}, "ground_state": {"method": "r²SCAN+rVV10", "program": "dft", "energy_above_hull_meV_per_atom": 62, "magnetic_order": "antiferromagnetic"}, "notes_on_the_results": {"notes": ["The plasma frequency is 2.07 eV along a, 0.90 along b and 0.38 along c, with a root mean square of 1.32. On their own k-mesh, these sums have 0.096 states per eV and atom at the Fermi level.", "The resistivity times λ is 44.5 × 10⁻¹⁶ Ω m² along a, 209 along b and 985 along c, with a harmonic mean of 106.", "In this method it has few carriers, whose number rests on a slight overlap of the bands, so these figures are only rough.", "The remaining notes are on the crystal's structure and ground state.", "The crystal's relaxation began in space group Cmcm with 6 atoms in the primitive cell, and didn't keep that symmetry."]}, "run_times": {"this_property": ["r²SCAN+rVV10 single point with band energies (12 atoms, 384 k-points, bands at 94 k-points, spin-polarised): 2.8 min on 4 vCPUs (Intel Xeon).", "r²SCAN+rVV10 single point with band energies, 8 runs (12 atoms, 384 k-points, spin-polarised): from 62 s (bands at 320 k-points) to 14 min (bands at 654 k-points) on 16 vCPUs (Intel Xeon), summing to 33 min.", "BoltzTraP2, band interpolation and Boltzmann transport, 4 runs (12 atoms, 10 bands): from 6 s (94 irreducible k-points) to 29 s (1,963 irreducible k-points) on 4 vCPUs (AMD EPYC), summing to 51 s.", "Together these used 9.0 vCPU-hours."]}}